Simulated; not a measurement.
{"formula": "NdCrO3", "space_group": "Pnma", "property": "lattice thermal conductivity", "of": {"temperature_K": 600}, "method": {"name": "the phonons' Boltzmann equation with three-phonon, four-phonon and isotope scattering but none by spins, and wave-like tunnelling between branches, on forces from r²SCAN+U", "program": "Our DFT code, phono3py 4.13 and FourPhonon 1.3, with our own scripts for the force constants", "known_error": "In our test of r²SCAN near 300 K on 44 crystals that are bonded in three dimensions, it lay typically 13% above single crystals' measured values and 50% above polycrystals', and one in ten was off by a factor of 2. None of those was a metal or a magnet, or held hydrogen."}, "notes": ["The conductivity is a mean over directions, for the perfect lattice as it is at 0 K, whether or not that survives to this temperature.", "The force constants were fitted to the forces in 70 randomly displaced supercells, with Born charges found by perturbation theory in our DFT code with PBEsol+U, on the crystal as relaxed in that, with a U of 2.8 eV on Cr.", "The forces are those of the antiferromagnetic state that was calculated, at 0 K. Heat that the spins carry is left out, and so is their scattering of phonons. That scattering would lower the lattice's part, above all where the spins are disordered. In our test at 300 K, MnF₂, MnO and MnTe, and NiO and Fe₂O₃ with a U, came out at 0.7 to 1.4 times their measured conductivities, but Cr₂O₃ at 3.4 times.", "The strongest bonds set the cubic forces' share, which says little of a loosely held atom.", "The carriers' medians are weighted by the heat that each mode carries, and that of the free path needn't be the product of the other two. These medians follow whichever modes still carry the heat, so more scattering can raise them.", "Branches are counted from the lowest at each wavevector.", "The phonons' mesh has 315 wavevectors, and a listed mode's share of the heat is that of all its equivalent wavevectors together. The modes nearest Γ also stand for the longer waves that the mesh misses, so their shares, and those of the lowest frequencies, depend on the mesh.", "Tunnelling between branches is in the conductivity, and is left out of the shares of the heat and of the medians.", "The 4f levels of Nd, which scatter phonons and hold heat in a real crystal, are left out.", "The heat capacity and the diffusivity too are the vibrations' alone.", "Wavevectors q are in the reciprocal axes of the conventional cell.", "Our tests of these vibrations against measurement had no crystal with a partly filled 4f shell in the core.", "The remaining notes are on the crystal's structure and ground state.", "Nd is calculated as trivalent, with its 4f electrons held in the core, so their moment and levels are left out. Its PAW file is pslibrary's, regenerated with an added f projector that was set by agreement with VASP.", "In our tests on oxides, the gap in r²SCAN with a U missed measured ones by 0.5 eV on average, and was about as often too wide as too narrow.", "r²SCAN+U can choose the wrong magnetic order, or give one to a crystal that really has none."], "values": {"conductivity_W_per_m_K": 4.3, "conductivity_by_axis_W_per_m_K": {"a": 3.9, "b": 4.4, "c": 4.6}, "isotopically_pure_conductivity_W_per_m_K": 4.3, "conductivity_in_100_nm_grains_W_per_m_K": 3.0, "conductivity_by_axis_within_one_100_nm_grain_W_per_m_K": {"a": 2.8, "b": 3.1, "c": 3.0}, "frequency_below_which_heat_is_carried_in_100_nm_grains_cm-1": {"50%": 73, "90%": 303}, "percent_of_heat_by_the_lowest_three_branches_in_100_nm_grains": 69, "lattice_thermal_diffusivity_mm2_per_s": 1.3, "isochoric_heat_capacity_MJ_per_m3_K": 3.34, "heat_carriers": {"median_free_path_nm": 44, "median_speed_km_per_s": 3.4, "median_lifetime_ps": 11, "percent_of_heat_capacity_that_carries_half_the_heat": 0.35}, "frequency_below_which_heat_is_carried_cm-1": {"50%": 60, "90%": 261}, "percent_of_heat_by_frequency_cm-1": {"0 to 50": 39, "50 to 100": 42, "100 to 150": 4, "150 to 200": 1, "200 to 250": 3, "250 to 300": 4, "300 to 350": 2, "over 350": 5}, "percent_of_heat_by_branch": {"1": 26, "2": 26, "3": 28, "4": 1, "5": 1, "6": 1, "7 to 60": 17}, "modes_that_carry_the_most_heat": [{"branch": 3, "at": "q = (0, 0, 1/9)", "equivalent_wavevectors": 2, "frequency_cm-1": 46, "speed_km_per_s": 6.4, "lifetime_ps": 42, "percent_of_heat": 7.5}, {"branch": 3, "at": "q = (0, 1/5, 0)", "equivalent_wavevectors": 2, "frequency_cm-1": 59, "speed_km_per_s": 6.4, "lifetime_ps": 18, "percent_of_heat": 4.4}, {"branch": 3, "at": "q = (0, 1/5, 1/9)", "equivalent_wavevectors": 4, "frequency_cm-1": 73, "speed_km_per_s": 6.0, "lifetime_ps": 11, "percent_of_heat": 3.6}, {"branch": 3, "at": "q = (1/7, 0, 1/9)", "equivalent_wavevectors": 4, "frequency_cm-1": 72, "speed_km_per_s": 5.6, "lifetime_ps": 11, "percent_of_heat": 3.4}, {"branch": 1, "at": "q = (0, 1/5, 1/9)", "equivalent_wavevectors": 4, "frequency_cm-1": 41, "speed_km_per_s": 3.4, "lifetime_ps": 26, "percent_of_heat": 2.9}, {"branch": 1, "at": "q = (1/7, 0, 0)", "equivalent_wavevectors": 2, "frequency_cm-1": 34, "speed_km_per_s": 3.8, "lifetime_ps": 31, "percent_of_heat": 2.7}, {"branch": 3, "at": "q = (1/7, 1/5, 0)", "equivalent_wavevectors": 4, "frequency_cm-1": 76, "speed_km_per_s": 5.0, "lifetime_ps": 11, "percent_of_heat": 2.7}, {"branch": 2, "at": "q = (1/7, 0, 1/9)", "equivalent_wavevectors": 4, "frequency_cm-1": 42, "speed_km_per_s": 3.6, "lifetime_ps": 21, "percent_of_heat": 2.7}], "heat_capacity_weighted_anharmonic_linewidth_percent_of_frequency": 3.6, "cubic_forces_at_classical_thermal_displacements_percent_of_harmonic": 19, "four_phonon_percent_of_heat_carrying_phonons_scattering": 8, "tunnelling_percent_of_conductivity": 12}, "structure": {"cell": {"a": 5.517, "b": 7.714, "c": 5.428}, "sites": [["Nd", "4c", 0.0456, 0.25, 0.4895], ["Cr", "4a", 0, 0, 0], ["O", "4c", 0.4816, 0.25, 0.5805], ["O", "8d", 0.2113, 0.543, 0.7105]], "relaxed_in": "r²SCAN+U (U = 1 eV on Cr)", "starting_structure": "a measured one from the Crystallography Open Database"}, "ground_state": {"method": "r²SCAN+U", "program": "our DFT code", "energy_above_hull_meV_per_atom": 0, "magnetic_order_without_4f_moments": "antiferromagnetic"}, "notes_on_the_results": {"notes": ["The conductivity would be 8% higher without four-phonon scattering, and unchanged in the relaxation-time approximation.", "Our own correction for the longest sound waves, which phono3py's mesh samples poorly, gives 17% of the conductivity.", "The grains' walls are taken to scatter every phonon. The conductivity in grains includes 0.51 W/(m K) of tunnelling, which was calculated again with the walls' scattering added to the modes' widths. The values by axis within one grain include tunnelling.", "Tunnelling isn't calculated again for the mean values without four-phonon scattering and with one isotope of each element, but is held at 0.51 W/(m K).", "By the fitted force constants, the lowest optical mode at Γ is 95 cm⁻¹, moving the atoms mostly along b, with 92% of its kinetic energy on Nd; and the lowest mode of the waves that double the cell, at q = (0, 1/2, 0), is 74 cm⁻¹, moving the atoms mostly along a, with 76% of its kinetic energy on Nd, 13% on O and 11% on Cr. A mode can be low because its atoms are heavy, so these shares needn't show which atom is held most loosely.", "A separate calculation of its harmonic spectrum, by frozen waves, found no imaginary mode at its own wavevectors."]}, "run_times": {"this_property": ["Drawing of randomly displaced supercells: 2 s on 4 vCPUs (AMD EPYC).", "Our DFT code, r²SCAN+U single point, 74 runs (spin-polarised): from 14 s (60 atoms, 2×2×2 k-mesh) to 59 s (100 atoms, 2×2×2 k-mesh) on 16 vCPUs (AMD EPYC), summing to 36 min.", "Our DFT code, PBEsol+U single point (20 atoms, 36 k-points, spin-polarised): 18 s on 4 vCPUs (AMD EPYC).", "Our DFT code, PBEsol+U single point (20 atoms, 200 k-points, spin-polarised): 27 s on 16 vCPUs (AMD EPYC).", "Our DFT code, PBEsol+U relaxation (20 atoms, 36 k-points, spin-polarised, 6 steps): 34 s on 16 vCPUs (AMD EPYC).", "Our DFT code, PBEsol+U single point with band energies, 2 runs (20 atoms, 200 k-points, spin-polarised): 28 s (bands at 51 k-points) and 29 s (bands at 101 k-points) on 16 vCPUs (AMD EPYC).", "Our DFT code, PBEsol+U DFPT permittivity and Born charges with their ground state (20 atoms, 72 k-points, 288-point k-mesh for the field's response in a reduced basis, spin-polarised): 4.5 min on 16 vCPUs (AMD EPYC).", "phono3py and FourPhonon, phonon Boltzmann transport with three-phonon scattering and randomly sampled four-phonon processes, after a fit of force constants to given forces (20 atoms, 315 three-phonon q-points): 4.6 min on 16 vCPUs (AMD EPYC).", "Together these used 13 vCPU-hours."]}}